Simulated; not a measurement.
{"formula": "C13H13Cl2CuN3OS", "space_group": "P-1", "property": "refractive index and optical absorption", "method": {"name": "r²SCAN+rVV10 by independent particles, moved to HSE06's gap, without excitons, local fields, phonons or spin–orbit coupling", "program": "dft", "known_error": "We have no test on magnets, and in our tests on 54 other crystals with direct gaps over 1.2 eV, it missed the refractive index measured below the gap by 3% on average."}, "notes": ["The onsets share the error of HSE06's gap. In our tests on nine magnetic oxides of copper, HSE06's gap was always wider than the measured one, by 1.4 eV on average.", "Coordinates of k are in the reciprocal axes of the conventional cell.", "The remaining notes are on the crystal's structure and ground state.", "r²SCAN binds monovalent Cu in oxides too weakly against divalent Cu and the metal, by about 0.1 eV for each Cu atom in our test against measurement. So it makes Cu₂O unstable against CuO and Cu, though the real one is stable. r²SCAN binds monovalent Cu in halides too weakly against divalent Cu and the metal, by 0.3 to 0.5 eV for each Cu atom in our tests against measurement. So it makes the real CuCl, CuBr and CuI unstable, and halides with less Cu too stable.", "Without a U, the gap in r²SCAN+rVV10 of a compound with moments on an open d shell can be several times too narrow.", "r²SCAN+rVV10 can choose the wrong magnetic order, or give one to a crystal that really has none."], "caution": "Some of these results are doubtful; see the notes after them.", "structure": {"cell": {"a": 7.715, "b": 8.958, "c": 10.367, "alpha": 91.33, "beta": 98.42, "gamma": 95.44}, "sites": [["N", "2i", 0.0983, 0.1709, 0.1019], ["N", "2i", 0.1374, 0.0008, 0.2618], ["N", "2i", 0.161, 0.7363, 0.006], ["H", "2i", 0.0559, 0.6625, 0.6611], ["H", "2i", 0.1175, 0.4698, 0.7606], ["H", "2i", 0.179, 0.1174, 0.675], ["H", "2i", 0.208, 0.5031, 0.2559], ["H", "2i", 0.2325, 0.1935, 0.1172], ["H", "2i", 0.2551, 0.3106, 0.9306], ["H", "2i", 0.2676, 0.0245, 0.2547], ["H", "2i", 0.3529, 0.761, 0.6185], ["H", "2i", 0.3662, 0.4552, 0.6586], ["H", "2i", 0.3746, 0.6407, 0.1003], ["H", "2i", 0.3837, 0.9155, 0.4267], ["H", "2i", 0.4276, 0.2681, 0.683], ["H", "2i", 0.4518, 0.6054, 0.4074], ["Cu", "2i", 0.3258, 0.855, 0.9091], ["C", "2i", 0.0127, 0.2515, 0.0036], ["C", "2i", 0.0234, 0.063, 0.1734], ["C", "2i", 0.0377, 0.413, 0.8257], ["C", "2i", 0.0635, 0.1467, 0.6125], ["C", "2i", 0.0791, 0.2354, 0.5051], ["C", "2i", 0.0704, 0.7311, 0.5779], ["C", "2i", 0.1042, 0.9067, 0.3636], ["C", "2i", 0.1159, 0.3243, 0.9195], ["C", "2i", 0.1418, 0.5726, 0.184], ["C", "2i", 0.2354, 0.6492, 0.0988], ["C", "2i", 0.2366, 0.786, 0.5534], ["C", "2i", 0.2543, 0.8726, 0.4465], ["C", "2i", 0.4173, 0.3595, 0.6155], ["O", "2i", 0.138, 0.9768, 0.8429], ["S", "2i", 0.2861, 0.2984, 0.4614], ["Cl", "2i", 0.4853, 0.6676, 0.8664], ["Cl", "2i", 0.4893, 0.9628, 0.1588]], "relaxed_in": "r²SCAN+rVV10", "starting_structure": "a measured one from the Crystallography Open Database"}, "values": {"refractive_index_at_long_wavelengths": 1.84, "electronic_permittivity": 3.39, "refractive_index_at_589_nm": 1.91, "refractive_index_at_589_nm_by_polarisation": {"at 41° from b": 1.66, "perpendicular to the bc plane": 1.97, "at 39° from c": 2.08}, "birefringence_at_long_wavelengths": 0.376, "birefringence_at_589_nm": 0.427, "abbe_number": null, "onset_of_direct_absorption_at_1_per_μm_eV": 2.29, "onset_above_band_gap_eV": 0.03, "onset_of_direct_absorption_at_10_per_μm_eV": 4.5, "direct_absorption_at_589_nm_per_μm": 0, "efficiency_of_an_ideal_solar_cell_0.5_μm_thick_by_direct_absorption_percent": 8.6}, "ground_state": {"method": "r²SCAN+rVV10", "program": "dft", "energy_above_hull_meV_per_atom": 222, "magnetic_order": "ferromagnetic", "kind_of_order_is_decided_in_this_method": false}, "notes_on_the_results": {"notes": ["Every transition is moved up by 1.42 eV, which makes the least direct gap 2.29 eV, as in HSE06. The band gap in HSE06 is 2.26 eV, and without phonons nothing is absorbed between the two.", "The transition across r²SCAN+rVV10's least direct gap, at the zone-boundary point k = (0.5, 0, −0.5), is forbidden or nearly so: its Kane energy 2|p|²/m is under 0.01 eV. The first transition at that point whose mean Kane energy is 1 eV or more lies 2.52 eV higher.", "Some polarisation reaches 1 per μm at 2.29 eV, and each has done so by 2.79 eV. But they don't all reach it at once until 3.31 eV.", "Up to 9 eV, the mean ε₂, smoothed by 0.1 eV, has peaks of 0.25 at 3.3 eV, 4.4 at 5.4 eV and 2.1 at 7.1 eV.", "The mean index doesn't rise from 656 nm to 486, where it is 1.89 and 1.87, so it has no Abbe number.", "Sunlight (AM1.5G) offers 9.7 mA/cm² above the band gap of 2.26 eV, of which a film 500 nm thick on a mirror, with no reflection at its front, absorbs 4.8. With only the radiative loss of a perfect absorber with that gap, a film's efficiency would be 8.6%. That is as uncertain as the absorption near the edge.", "The shift exceeds the gap that it corrects, so the strength of the absorption near the edge is uncertain. Where that absorption is strong, the index is uncertain too, even at long wavelengths. In a magnet one shift for all transitions is crude, and those within an ion's own shell, which colour many such crystals, are missing. Local fields, which are strong in a molecule or a molecular ion, would lower the index most along its bonds, and can halve the birefringence, though they hardly changed a carbonate's.", "The remaining notes are on the crystal's structure and ground state.", "The magnetic order is undecided, since the lowest states are too close to rank with confidence."]}, "run_times": {"this_property": ["HSE06 single point with band energies (68 atoms, 12 k-points, bands at 6 k-points, spin-polarised): 1.8 min on 32 vCPUs (Intel Xeon).", "r²SCAN+rVV10 single point with independent-particle optics (68 atoms, 60 k-points, 294 bands, k·p interpolation between the k-points, spin-polarised): 4.4 min on 16 vCPUs (Intel Xeon).", "r²SCAN+rVV10 single point with independent-particle optics (68 atoms, 60 k-points, 1 k-point for the optics, 82 empty bands, spin-polarised): 3.2 min on 16 vCPUs (Intel Xeon).", "Together these used 3.0 vCPU-hours."]}}